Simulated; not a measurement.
{"property": "binding energies and charge levels of a defect pair", "host": "bulk 2H-WSe₂", "formula": "WSe2", "space_group": "P6_3/mmc", "defect": "Ta on a site of W next to a vacancy of W", "symbol": "Ta_W–v_W", "method": "The defects' values and the gaps are calculated by DFT, and not measured. The main ones are the hybrid HSE06's, with r²SCAN's beside them where those were obtained. The program is the DFT code, a plane-wave PAW code, at 420 eV, with one mean-value k-point in each supercell. In every functional the cell is held at the measured lattice, and the host's sites and the distances between them are r²SCAN's. At each charge r²SCAN relaxed many starts in the small cell (sites, bonds made or broken, spins and random moves), and the best of those in the main cell. HSE06 then relaxed the best few at the charges that might be stable, with further starts where a carrier might settle on one atom. Charged cells have Kumagai and Oba's correction (Phys. Rev. B 89, 195205), by our own code, with the static permittivity. Band edges are the perfect crystal's in the same functional, a hybrid's from a coarse mesh plus r²SCAN's change to a fine one, and they aren't shifted to the measured gap. As a check of the size, r²SCAN's lowest structures were relaxed again in the large cell. There is no spin–orbit coupling, dispersion term or vibrational energy. Each run's spin is collinear and fixed. Open shells with no net spin were tried only on dangling bonds in a covalent crystal, or where some moments had turned over by themselves. Holes on separate anions were mostly tried only with parallel spins, so their net spin is undecided.", "known_error": "Against 60 measured levels of pairs, most of them in Si and none a deep one in an oxide, this method's HSE06 missed by 0.09 eV on average and by at most 0.42, so close levels or spins may be in the wrong order, and 14 of the 60 came out metastable or at or beyond a band's edge. Against 18 measured binding energies HSE06 missed by 0.21 eV on average and by at most 0.74, nearly always binding too strongly. Other functionals' values weren't checked against measurements. Levels in wide-gap oxides and nitrides are probably less sure, since they move with the share of exact exchange. The large cell moved about 95% of r²SCAN's levels and bindings by 0.09 eV or less, though it tends to move a layered host's further. Searching 61 defects again, with three times the random moves, found a lower state in HSE06 for 5 of them, by 0.2 to 0.5 eV, and at 7 of 183 stable charges.", "definitions": "The two parts are nearest neighbours of their kinds of site, and an interstitial lies beside its partner or on an atom beside it. A binding energy is the separate parts' energy less the pair's, so it's positive where they attract. At a fixed charge the parts share it in the cheapest way that their counted states allow, which may leave a hole (h⁺) or an electron (e⁻) to the crystal. At a given Fermi level each has its own stable charge, and electrons come and go at that level. A neutral defect is the lowest of its neutral state and its charged ones with their carriers given to the crystal, at the band's edge or self-trapped. Each charge has the lowest sites, shape and spin that were found for it, so a level may join states on unlike sites. Levels are thermodynamic. Stable charges, structures and unlabelled values are HSE06's. A level at or just beyond an edge is of a localised state, and may lie inside the real gap, above all where HSE06's is too narrow. Another functional's values are for the same charges, from its own valence band, and may lie outside its own gap. They're left out where no such state was obtained in it, or its lowest isn't counted. A state isn't counted if a carrier has over 30% of its weight spread on the far half of the atoms, so shallow, hydrogen-like levels are missing, and such a donor or acceptor shows as charged across the gap. Nor is one in which the host breaks down at an extreme charge, by joining its anions with more holes than the parts bring or by further atoms leaving their sites, though most that have a milder charge's shape do count, as do most pairs with v_O at +2. Such states weren't searched in full. A state's energy is its cell's less the perfect cell's, with its electrons exchanged at the valence band's top and no reservoir for its atoms. Its nearest atoms are in Å from its middle. An atom's moment is the spin in its share of the cell, which can be a neighbour's dangling bond's. A small v is a vacancy.", "notes_with_values_in_HSE06_unless_they_name_another_method": ["Some of these results are doubtful; see the notes after them."], "band_gap_eV": {"HSE06": 1.45, "r2SCAN": 1.1}, "binding_energies": {"at_fixed_charge": [{"reaction": "Ta_W(-1) + v_W(0) + h⁺ → Ta_W–v_W(0)", "binding_eV": {"HSE06": 0.66}}, {"reaction": "Ta_W(-1) + v_W(0) → Ta_W–v_W(-1)", "binding_eV": {"HSE06": 0.33, "r2SCAN": 0.27, "r2SCAN_in_the_large_cell": 0.25}}, {"reaction": "Ta_W(-1) + v_W(-1) → Ta_W–v_W(-2)", "binding_eV": {"HSE06": -0.08, "r2SCAN": -0.09, "r2SCAN_in_the_large_cell": -0.06}}, {"reaction": "Ta_W(-1) + v_W(-2) → Ta_W–v_W(-3)", "binding_eV": {"HSE06": -0.44, "r2SCAN": -0.42, "r2SCAN_in_the_large_cell": -0.38}}], "by_fermi_level_in_HSE06": [{"fermi_level": "the valence band's top", "reaction": "Ta_W(-1) + v_W(0) → Ta_W–v_W(0) + e⁻", "binding_eV": {"HSE06": 0.66}}, {"fermi_level": "mid-gap", "reaction": "Ta_W(-1) + v_W(-1) → Ta_W–v_W(-1) + e⁻", "binding_eV": {"HSE06": 0.07}}, {"fermi_level": "the conduction band's bottom", "reaction": "Ta_W(-1) + v_W(-3) → Ta_W–v_W(-3) + e⁻", "binding_eV": {"HSE06": -0.49}}], "between_neutral_defects_in_HSE06": {"binding_eV": {"HSE06": 0.66}, "with_their_carriers_in_the_crystal": ["Ta_W(-1)"]}}, "stable_charges_in_HSE06": [0, -1, -2, -3], "charge_transition_levels": [{"transition": "(0/-1)", "above_valence_band_eV": {"HSE06": 0.33, "r2SCAN": 0.19, "r2SCAN_in_the_large_cell": 0.18}, "below_conduction_band_in_HSE06_eV": 1.11}, {"transition": "(-1/-2)", "above_valence_band_eV": {"HSE06": 0.87, "r2SCAN": 0.68, "r2SCAN_in_the_large_cell": 0.63}, "below_conduction_band_in_HSE06_eV": 0.58}, {"transition": "(-2/-3)", "above_valence_band_eV": {"HSE06": 1.28, "r2SCAN": 1.06, "r2SCAN_in_the_large_cell": 1.01}, "below_conduction_band_in_HSE06_eV": 0.17}], "levels_at_or_just_beyond_an_edge_in_HSE06": [{"transition": "(+1/0)", "above_valence_band_eV": {"HSE06": -0.04, "r2SCAN": -0.22, "r2SCAN_in_the_large_cell": -0.18}, "below_conduction_band_in_HSE06_eV": 1.48}], "parts_alone": {"Ta_W": {"stable_charges_in_HSE06": [-1], "charge_transition_levels": []}, "v_W": {"stable_charges_in_HSE06": [0, -1, -2, -3], "charge_transition_levels": [{"transition": "(0/-1)", "above_valence_band_eV": {"HSE06": 0.46, "r2SCAN": 0.32, "r2SCAN_in_the_large_cell": 0.32}, "below_conduction_band_in_HSE06_eV": 0.99}, {"transition": "(-1/-2)", "above_valence_band_eV": {"HSE06": 0.92, "r2SCAN": 0.73, "r2SCAN_in_the_large_cell": 0.69}, "below_conduction_band_in_HSE06_eV": 0.52}, {"transition": "(-2/-3)", "above_valence_band_eV": {"HSE06": 1.39, "r2SCAN": 1.19, "r2SCAN_in_the_large_cell": 1.12}, "below_conduction_band_in_HSE06_eV": 0.05}], "levels_at_or_just_beyond_an_edge_in_HSE06": [{"transition": "(+1/0)", "above_valence_band_eV": {"HSE06": -0.01, "r2SCAN": -0.21, "r2SCAN_in_the_large_cell": -0.17}, "below_conduction_band_in_HSE06_eV": 1.45}]}}, "states": [{"method": "HSE06", "charge": 1, "stable_for_fermi_levels_eV": null, "net_spin_μB": 2, "structure": "One Ta lies on a 6-fold site of W, with 6 Se at 2.54 to 2.58 Å and 3 W at 3.24 to 3.26 Å. A 6-fold site of W is empty, 3.32 Å from the Ta. Its largest moments, in μB, are 0.36 on Se, 0.35 on Se, 0.35 on Se, 0.35 on Se, 0.34 on Se and 0.32 on Se.", "energy_eV": {"HSE06": 10843.475}, "of_which_Kumagai_Oba_correction_eV": -0.073}, {"method": "HSE06", "charge": 0, "stable_for_fermi_levels_eV": [0.0, 0.33], "net_spin_μB": 3, "structure": "One Ta lies on a 6-fold site of W, with 6 Se at 2.54 to 2.58 Å and 1 W at 3.24 Å. A 6-fold site of W is empty, 3.29 Å from the Ta. Its largest moments, in μB, are 0.40 on Se, 0.40 on Se, 0.40 on W, 0.35 on Se, 0.35 on Se and 0.35 on Se.", "energy_eV": {"HSE06": 10843.439}, "of_which_Kumagai_Oba_correction_eV": 0, "nearest_atoms": ["Ta -0.85 1.41 0.00", "Se 0.83 -3.26 -1.57", "Se 0.83 -3.27 1.58", "Se -0.76 -0.55 1.61", "Se -0.76 -0.55 -1.62", "Se 2.50 -0.43 1.57", "Se 2.50 -0.43 -1.57", "Se -2.47 2.39 -1.69", "Se -2.47 2.39 1.69", "Se 0.90 2.37 -1.64", "Se 0.90 2.37 1.64", "W -4.09 1.42 0.00", "W -2.43 4.29 0.00", "W -2.50 -1.44 0.00", "W 2.44 -4.31 0.00", "W 0.85 4.29 0.00", "W -0.83 -4.30 0.00", "W 4.20 -1.35 0.00", "W 2.61 1.50 0.00"], "next_state_found": {"method": "HSE06", "higher_by_eV": {"HSE06": 0.0}, "net_spin_μB": 1, "structure": "One Ta lies on a 6-fold site of W, with 6 Se at 2.54 to 2.58 Å and 2 W at 3.25 Å. A 6-fold site of W is empty, 3.31 Å from the Ta. Its largest moments, in μB, are 0.51 on Se and 0.22 on Se."}}, {"method": "HSE06", "charge": -1, "stable_for_fermi_levels_eV": [0.33, 0.87], "net_spin_μB": 2, "structure": "One Ta lies on a 6-fold site of W, with 6 Se at 2.54 to 2.58 Å and 1 W at 3.25 Å. A 6-fold site of W is empty, 3.26 Å from the Ta. Its largest moments, in μB, are 0.41 on W, 0.39 on Se, 0.39 on Se, 0.27 on W, 0.18 on Se and 0.17 on Se.", "energy_eV": {"HSE06": 10843.772}, "of_which_Kumagai_Oba_correction_eV": 0.321, "nearest_atoms": ["Ta -0.84 1.40 0.00", "Se -0.76 -0.56 -1.61", "Se -0.76 -0.57 1.61", "Se 0.79 -3.27 1.61", "Se 0.79 -3.28 -1.61", "Se -2.47 2.39 1.68", "Se -2.47 2.39 -1.68", "Se 0.90 2.37 -1.64", "Se 0.90 2.37 1.64", "Se 2.55 -0.37 1.63", "Se 2.56 -0.37 -1.64", "W -4.09 1.43 0.00", "W 2.40 -4.27 0.00", "W -2.51 -1.43 0.00", "W -2.44 4.29 0.00", "W 4.17 -1.31 0.00", "W 0.84 4.30 0.00", "W -0.84 -4.30 0.00", "W 2.62 1.49 0.00"], "next_state_found": {"method": "HSE06", "higher_by_eV": {"HSE06": 0.04}, "net_spin_μB": 0, "structure": "One Ta lies on a 6-fold site of W, with 6 Se at 2.50 to 2.60 Å and 1 W at 3.22 Å. A 6-fold site of W is empty, 3.25 Å from the Ta."}}, {"method": "HSE06", "charge": -2, "stable_for_fermi_levels_eV": [0.87, 1.28], "net_spin_μB": 3, "structure": "One Ta lies on a 6-fold site of W, with 6 Se at 2.54 to 2.57 Å and 2 W at 3.25 to 3.26 Å. A 6-fold site of W is empty, 3.27 Å from the Ta. Its largest moments, in μB, are 0.39 on W, 0.39 on W, 0.35 on W, 0.33 on Se, 0.33 on Se and 0.31 on Se.", "energy_eV": {"HSE06": 10844.645}, "of_which_Kumagai_Oba_correction_eV": 0.897, "nearest_atoms": ["Ta -0.85 1.40 0.00", "Se 0.81 -3.23 1.59", "Se 0.81 -3.24 -1.59", "Se -0.81 -0.55 1.63", "Se -0.81 -0.55 -1.63", "Se -2.47 2.40 1.68", "Se -2.47 2.40 -1.68", "Se 2.55 -0.41 -1.62", "Se 2.55 -0.40 1.63", "Se 0.90 2.35 -1.63", "Se 0.90 2.35 1.64", "W -4.10 1.44 0.00", "W -2.53 -1.39 0.00", "W 2.47 -4.25 0.00", "W -2.44 4.29 0.00", "W -0.81 -4.30 0.00", "W 4.19 -1.35 0.00", "W 0.86 4.28 0.00", "W 2.63 1.45 0.00"], "next_state_found": {"method": "HSE06", "higher_by_eV": {"HSE06": 0.01}, "net_spin_μB": 1, "structure": "One Ta lies on a 6-fold site of W, with 6 Se at 2.51 to 2.59 Å and 1 W at 3.21 Å. A 6-fold site of W is empty, 3.30 Å from the Ta. Its largest moments, in μB, are 0.30 on W, 0.26 on W, 0.15 on W, 0.12 on W and 0.10 on Se."}}, {"method": "HSE06", "charge": -3, "stable_for_fermi_levels_eV": [1.28, 1.45], "net_spin_μB": 0, "structure": "One Ta lies on a 6-fold site of W, with 6 Se at 2.53 to 2.57 Å and 2 W at 3.20 to 3.26 Å. A 6-fold site of W is empty, 3.34 Å from the Ta.", "energy_eV": {"HSE06": 10845.923}, "of_which_Kumagai_Oba_correction_eV": 1.7, "nearest_atoms": ["Ta 1.67 0.03 0.00", "Se -1.65 -1.90 -1.59", "Se -3.32 0.91 1.60", "Se -1.65 -1.92 1.62", "Se -3.33 0.92 -1.62", "Se 0.06 1.02 1.68", "Se 0.06 1.02 -1.68", "Se 3.34 0.95 1.67", "Se 3.34 0.95 -1.67", "Se 1.57 -1.95 1.63", "Se 1.57 -1.95 -1.63", "W 0.11 2.83 0.00", "W 3.30 2.85 0.00", "W 4.94 -0.04 0.00", "W -3.33 -2.86 0.00", "W -4.98 -0.07 0.00", "W -3.44 2.77 0.00", "W -0.10 -2.97 0.00", "W 3.25 -2.91 0.00"], "next_state_found": {"method": "HSE06", "higher_by_eV": {"HSE06": 0.02}, "net_spin_μB": 2, "structure": "One Ta lies on a 6-fold site of W, with 6 Se at 2.52 to 2.58 Å and 1 W at 3.22 Å. A 6-fold site of W is empty, 3.29 Å from the Ta. Its largest moments, in μB, are 0.44 on W, 0.42 on W, 0.35 on W, 0.17 on W and 0.16 on W."}}, {"method": "HSE06", "charge": -4, "stable_for_fermi_levels_eV": null, "net_spin_μB": 1, "structure": "One Ta lies on a 6-fold site of W, with 6 Se at 2.51 to 2.58 Å and 1 W at 3.21 Å. A 6-fold site of W is empty, 3.31 Å from the Ta. Its largest moments, in μB, are 0.46 on W, 0.19 on W, -0.17 on W, 0.16 on W and 0.12 on W.", "energy_eV": {"HSE06": 10847.705}, "of_which_Kumagai_Oba_correction_eV": 2.756}, {"method": "HSE06", "charge": -5, "stable_for_fermi_levels_eV": null, "net_spin_μB": 0, "structure": "One Ta lies on a 6-fold site of W, with 6 Se at 2.50 to 2.59 Å. A 6-fold site of W is empty, 3.29 Å from the Ta.", "energy_eV": {"HSE06": 10849.955}, "of_which_Kumagai_Oba_correction_eV": 3.971}], "search": {"charges_tried": [-5, -4, -3, -2, -1, 0, 1, 2, 3], "r2SCAN_relaxations_in_the_small_cell": 393, "r2SCAN_relaxations_in_the_main_cell": 40, "HSE06_relaxations": 17}, "host_crystal": {"lattice": "measured (Schutte et al., Journal of Solid State Chemistry, 1987, doi:10.1016/0022-4596(87)90057-0), with the atoms relaxed in r²SCAN", "primitive_cell_Å": ["3.2820 0.0000 0.0000", "-1.6410 2.8423 0.0000", "0.0000 0.0000 12.9600"], "atoms_Å": ["W 0.0000 1.8949 3.2400", "W 1.6410 0.9474 9.7200", "Se 0.0000 1.8949 8.0526", "Se 1.6410 0.9474 4.9074", "Se 1.6410 0.9474 1.5726", "Se 0.0000 1.8949 11.3874"], "static_permittivity_in_r2SCAN_xx_yy_zz": [14.7, 14.7, 6.8], "supercells": {"small": {"atoms": 72, "nearest_image_Å": 11.4}, "main": {"atoms": 120, "nearest_image_Å": 13.1, "matrix": [[0, -4, 0], [1, 0, 1], [-5, -3, 0]], "k_point": [0.23, 0.27, 0.25]}, "large": {"atoms": 240, "nearest_image_Å": 18.3}}}, "notes_on_the_results": {"notes_with_values_in_HSE06_unless_they_name_another_method": ["Ta_W–v_W(0) has another spin within 0.1 eV, so its spin is undecided.", "Ta_W–v_W(-1) has another spin within 0.1 eV, so its spin is undecided.", "Ta_W–v_W(-2) has another spin within 0.1 eV, so its spin is undecided.", "Ta_W–v_W(-3) has another spin within 0.1 eV, so its spin is undecided.", "Ta_W–v_W(-3) fits a point charge poorly, so its correction may be off by 0.2 eV, by a rough estimate.", "Ta_W(0) has a state whose carrier is too diffuse for this cell (31% of it is on the far half of the atoms), which isn't counted. As the cell gives it, it would be stable by up to 0.09 eV, so a level near that band may be missing.", "v_W(+1) has another spin within 0.1 eV, so its spin is undecided.", "v_W(0) has another spin within 0.1 eV, so its spin is undecided.", "v_W(-1) has another spin within 0.1 eV, so its spin is undecided.", "v_W(-2) has another spin within 0.1 eV, so its spin is undecided.", "v_W(-3) has another spin within 0.1 eV, so its spin is undecided."]}, "run_times": ["search of many r²SCAN relaxations, four at a time, in the small cell, 14 runs (71 to 72 atoms): 1,324 to 4,009 s each on 16 vCPUs (AMD EPYC).", "r²SCAN relaxation, in the main cell, 41 runs: 88 to 1,452 s each on 8 vCPUs (AMD EPYC, Intel Xeon).", "HSE06 band edges, in the primitive cell (6 atoms): 15 s on 32 vCPUs (AMD EPYC).", "r²SCAN band edges, in the primitive cell, 2 runs (6 atoms): 6 to 10 s each on 32 vCPUs (AMD EPYC).", "HSE06 relaxation, in the main cell, 18 runs: 8 to 29 s each on one H100.", "r²SCAN relaxation, in the large cell, 6 runs: 6 to 23 s each on one H100."]}